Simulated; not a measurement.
{"formula": "La2Ir3AuAs4", "space_group": "P-4m2", "property": "Bader charges", "method": {"name": "r²SCAN, with Bader's analysis of the density", "program": "our DFT code", "known_error": "In our tests on over 100 crystals, our DFT code's and VASP's mean charges of an element differed by 0.01 e in the median, and by about 0.3 e at most, in perchlorates, where our DFT code's match a calculation with all the electrons."}, "notes": ["Sites are numbered by element in the order of the structure's list, and are given only where an element's atoms differ by 0.05 e or more.", "A Bader charge is not an oxidation state: in a salt it's usually smaller, and in an alloy it also counts how the atoms share the space.", "Our own script averages the atoms' charges, and gives any maximum of the density on a bond between two like atoms of a non-metal or metalloid to those atoms.", "Electrons between the atoms, as in an electride, count as an atom's unless the density has a maximum there.", "The values leave out spin–orbit coupling."], "caution": "The crystal's structure or ground state is in some doubt; see the notes after the results.", "values": {"mean_charges_e": {"La": 1.63, "Ir": -0.76, "Au": -0.45, "As": -0.14}, "charges_of_unlike_sites_e": {"Ir1": -0.68, "Ir2": -0.79, "As1": -0.09, "As2": -0.08, "As3": -0.2}, "mean_basin_volumes_Å3": {"La": 20.8, "Ir": 21.0, "Au": 20.5, "As": 17.2}}, "structure": {"cell": {"a": 4.433, "c": 9.863}, "sites": [["La", "2g", 0, 0.5, 0.2552], ["Ir", "1a", 0, 0, 0], ["Ir", "2g", 0, 0.5, 0.6103], ["Au", "1b", 0.5, 0.5, 0], ["As", "1c", 0.5, 0.5, 0.5], ["As", "1d", 0, 0, 0.5], ["As", "2g", 0, 0.5, 0.8588]], "relaxed_in": "r²SCAN", "starting_structure": "a calculated one from the Alexandria database"}, "ground_state": {"method": "r²SCAN", "program": "our DFT code", "energy_above_hull_meV_per_atom": 88, "magnetic_order": "ferromagnetic", "kind_of_order_is_decided_in_this_method": false}, "notes_on_the_results": {"notes": ["The remaining notes are on the crystal's structure and ground state.", "The magnetic order is undecided, since the lowest states are too close to rank with confidence. DFT often gives a metal weak moments that the real one lacks, so this one's may not be real."]}, "run_times": {"this_property": ["Our DFT code, r²SCAN single point with Bader charges (10 atoms, 512 k-points, spin-polarised): 55 s on 16 vCPUs (AMD EPYC)."]}}